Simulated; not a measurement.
{"formula": "RbTbCdTe3", "space_group": "Cmcm", "property": "Bader charges", "method": {"name": "r²SCAN+rVV10, with Bader's analysis of the density", "program": "our DFT code", "known_error": "In our tests on ten compounds of lanthanides with 4f in the core, our DFT code's charge on the lanthanide was 0.03 to 0.08 e higher than VASP's, and no other element's differed by more."}, "notes": ["Sites are numbered by element in the order of the structure's list, and are given only where an element's atoms differ by 0.05 e or more.", "A Bader charge is not an oxidation state: in a salt it's usually smaller, and in an alloy it also counts how the atoms share the space.", "Our own script averages the atoms' charges, and gives any maximum of the density on a bond between two like atoms of a non-metal or metalloid to those atoms.", "The values leave out spin–orbit coupling.", "The remaining notes are on the crystal's structure and ground state.", "Tb is calculated as trivalent, with its 4f electrons held in the core, so their moment and levels are left out. Its PAW file is pslibrary's, regenerated with an added f projector that was set by agreement with VASP.", "The gap in r²SCAN+rVV10 is typically 20 to 30% too narrow, by our tests.", "With spin–orbit coupling a gap in r²SCAN+rVV10 is usually too narrow, so it needn't be nearer the real one than the gap without.", "The ground state's values with spin–orbit coupling are our DFT code's without it, plus the changes that VASP finds in r²SCAN, since our DFT code can't add it with our PAW files that hold 4f electrons in the core."], "caution": "The crystal's structure or ground state is in some doubt; see the notes after the results.", "structure": {"cell": {"a": 4.488, "b": 15.999, "c": 11.753}, "sites": [["Rb", "4c", 0, 0.2484, 0.25], ["Tb", "4a", 0, 0, 0], ["Cd", "4c", 0, 0.5389, 0.25], ["Te", "4c", 0, 0.9289, 0.25], ["Te", "8f", 0, 0.3695, 0.5484]], "relaxed_in": "r²SCAN+rVV10", "starting_structure": "a calculated one from the Open Quantum Materials Database"}, "values": {"mean_charges_e": {"Rb": 0.8, "Tb": 1.79, "Cd": 0.47, "Te": -1.02}, "charges_of_unlike_sites_e": {"Te1": -0.97, "Te2": -1.04}, "mean_basin_volumes_Å3": {"Rb": 29.3, "Tb": 18.4, "Cd": 22.1, "Te": 47.1}}, "ground_state": {"method": "r²SCAN+rVV10", "program": "our DFT code", "energy_above_hull_meV_per_atom": 0, "magnetic_order_without_4f_moments": "none"}, "notes_on_the_results": {"notes": ["The remaining notes are on the crystal's structure and ground state.", "The ground state's band edges weren't searched for again with spin–orbit coupling, so its gap with that may be too wide."]}, "run_times": {"this_property": ["Our DFT code, r²SCAN+rVV10 single point with Bader charges (12 atoms, 120 k-points): 61 s on 4 vCPUs (AMD EPYC)."]}}